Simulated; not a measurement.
{"formula": "Ti3Pd7", "space_group": "C2/m", "property": "magnetic moments under pressure", "method": {"name": "r²SCAN, from cells of slightly less and more volume with the shape and atoms relaxed, at 0 K", "program": "dft", "known_error": "In our tests of r²SCAN on three strongly magnetic metals, the net moment's fall with pressure was within 12% of the measured one in two of them, but three times too small in YFe₂, and in 29 crystals whose d ln m/d ln V was 1 or more, another meta-GGA found no magnetic order in half, and typically differed by a factor of two in the rest."}, "caution": "Some of these results are doubtful; see the notes after them.", "structure": {"cell": {"a": 14.153, "b": 3.911, "c": 5.516, "beta": 102.21}, "sites": [["Ti", "2a", 0, 0, 0], ["Ti", "4i", 0.1942, 0, 0.6209], ["Pd", "2c", 0, 0, 0.5], ["Pd", "4i", 0.201, 0, 0.1176], ["Pd", "4i", 0.3958, 0, 0.6875], ["Pd", "4i", 0.4038, 0, 0.1924]], "relaxed_in": "r²SCAN", "starting_structure": "a calculated one from the Alexandria database"}, "values": {"log_moment_slope_with_log_volume": 2.5, "hydrostatic_bulk_modulus_GPa": 189}, "ground_state": {"method": "r²SCAN", "program": "dft", "energy_above_hull_meV_per_atom": 27, "magnetic_order": "antiferromagnetic", "kind_of_order_is_decided_in_this_method": false}, "notes_on_the_results": {"notes": ["With 2% less and more volume (steps of 0.02 in ln V), and the shape and atoms relaxed, in the same magnetic order, the pressure changes by +3.96 and −3.58 GPa, which is a bulk modulus of 189 GPa. Each 1% of volume changes a by 0.33%, b by 0.33% and c by 0.34%, and the angles too.", "The integral of the spin density's size, which is 0.11 μB per atom, changes by −4.65% when squeezed and by +5.33% when stretched, so d ln m/d ln V is 2.50.", "Its elastic constants didn't settle whether the structure is mechanically stable, and these results are for it with its symmetry kept.", "The remaining notes are on the crystal's structure and ground state.", "The magnetic order is undecided, since the lowest states are too close to rank with confidence. DFT often gives a metal weak moments that the real one lacks, so this one's may not be real."]}, "run_times": {"this_property": ["r²SCAN relaxation in a fixed cell, 9 runs (20 atoms, 300 k-points, spin-polarised): from 82 s (2 steps) to 2.9 min (4 steps) on 16 vCPUs, summing to 18 min."]}}